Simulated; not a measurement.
{"material": "amorphous SiO₂/largely crystalline HfO₂ with an oxide layer of 50% Pa and 50% Ti, at 3.6×10¹⁴ cations/cm²", "family": "thinner and thicker dipole layers between amorphous silica and largely crystalline hafnia", "design": {"dopant": "Pa", "codopant": "Ti", "share": 50, "cations": 4}, "added_cations_1e14_per_cm2": {"Pa": 1.81, "Ti": 1.81}, "method": "Learned potentials made this structure. NEP89 quenched the two films, and PET-MAD relaxed them, and then, with every mass set to 25 u, melted the middle of the stack at 5000 K, held it at 3200 K for 4.5 ps, cooled it to 1400 K in 9 ps and then to 100 K, and relaxed it. r²SCAN at 500 eV (PAW, Γ point, dipole correction) then relaxed it for up to 12 steps, towards 0.12 eV/Å. Atoms tagged 0 stayed where the potentials put them, and those tagged 2 moved as one body. The undoped stacks' and crystalline oxides' values were calculated beforehand in the DFT code, with the same PAW files. A threshold shift is the vacuum step of a blank, which is the same stack with a layer of HfO₂, less this stack's. The blank's layer has as many cations as this one. What HSE06 adds to the blank is taken from a blank with eight. No cell was tested for whether bonds still join the silica to the hafnia.", "check_against_measurements": "At this dose the method failed its check. With La, Al and Y, mean shifts from the blank were 0.165 V off, where predicting no shift gives 0.166, though the three came out in the measured order. From the stack with no layer, which wasn't the check's zero, they were 0.05 V off. The measured values were interpolated or scaled from other doses, and the other elements and quantities are unchecked at this one. No measured shift was compared for Pa. Measured with Ti alone, in other stacks: about +0.25 V for 1 nm of its oxide (Maeng et al., Applied Physics Letters 96, 082905, 2010).", "limits": "There is no silicon channel, gate metal or fixed charge, and the layer was put at the interface by hand. The potentials have no explicit long-range electrostatics. PET-MAD's energies favour large dipoles more than r²SCAN's do, so it probably exaggerates differences between layers. The slab's free faces can set its gap. The melt's height is fixed by an assumed volume for each oxide, which the added thickness mostly repeats.", "note": "This is one small glass. Its step scatters from glass to glass by 0.6 to 1.2 V, depending on the layer, so only the mean of many is a prediction. A state's shares are as the DFT code divides it among the atoms, and another division would give other shares.", "zero_of_the_shifts": "The blank only adds HfO₂ to HfO₂, which should shift nothing, yet its vacuum step lies 0.21 ± 0.05 V from that of the stack with no layer, for an unknown cause. So the zero of these shifts is unsure by about that much, and those from the blank were mostly more negative than the measured ones. This layer's mean shift is negative from the blank and positive from the stack with no layer, so the calculation doesn't show which way it moves a threshold.", "threshold_shift_of_all_cells_V": {"mean": -0.113, "standard_error": 0.058, "cells": 128, "mean_from_the_stack_with_no_layer": 0.1}, "r2SCAN": {"vacuum_step_hafnia_less_silica_eV": -1.562, "slab_gap_eV": 2.685, "highest_filled_state_shares": {"Si": 0.0, "O": 0.95, "Hf": 0.04, "Ti": 0.01, "Pa": 0.0}, "lowest_empty_state_shares": {"Si": 0.0, "O": 0.08, "Hf": 0.0, "Ti": 0.0, "Pa": 0.92}, "threshold_shift_V": -0.15, "largest_force_left_eV_per_angstrom": 0.109, "dopants": {"Pa": {"effective_coordination_number": 4.05, "oxygen_bond_angstrom": 2.097, "share_of_its_oxygens_on_Si": 0.44, "share_of_its_oxygens_on_Hf": 0.44}, "Ti": {"effective_coordination_number": 4.0, "oxygen_bond_angstrom": 1.843, "share_of_its_oxygens_on_Si": 0.22, "share_of_its_oxygens_on_Hf": 0.67}}, "Si_O_Si_bridges": 43, "oxygens_on_one_Si": 10, "O_O_bonds": 0}, "structure_from_the_learned_potentials": {"cell_angstrom": [10.5, 10.5, 29.0], "elements": "Si O Si O O O O Si Si Si O Si Si O O O O O Si O O O Si Si O O Si O O Si Si O Si O O O O O Si O O Si O O O O O Si Si O O O O Si Si O O O O O O Si Si O O O O Si O Si O O O Hf Hf O Hf Hf O Hf Hf O O O O O O O O O Hf Hf Hf O O O O O O O Hf Hf Hf Hf O O O O Hf O O O Hf O O Hf O O O O O Hf O O O O O Hf O O O O Hf O Hf Hf Hf Hf O O O O O Hf O O Ti O O O O O Pa Ti O Pa O", "tags": "1111100100001101100111010101011000010011100001010010110000011100101110112221112112112111112221111212111212121111121222121121221211121111121112211111111111111", "positions_angstrom": [[7.595, 5.195, 9.865], [0.294, 8.741, 15.367], [10.331, 3.848, 10.226], [3.48, 0.297, 12.058], [9.957, 7.678, 11.242], [4.228, 0.771, 6.382], [3.615, 0.023, 8.737], [3.232, 5.857, 10.072], [8.544, 1.323, 6.498], [1.654, 8.799, 7.002], [7.317, 7.693, 6.479], [6.32, 3.353, 6.534], [7.598, 5.757, 13.841], [4.13, 2.765, 12.645], [10.498, 6.438, 8.923], [7.602, 8.963, 11.567], [8.953, 4.327, 9.486], [3.289, 8.769, 6.833], [4.272, 9.977, 7.352], [7.775, 6.245, 11.091], [0.752, 0.249, 12.492], [8.334, 7.261, 13.413], [1.027, 1.058, 6.214], [6.313, 2.371, 9.61], [3.034, 5.487, 8.399], [4.937, 1.925, 10.348], [7.544, 6.204, 7.122], [1.973, 6.836, 10.558], [8.376, 9.32, 8.362], [4.638, 1.425, 11.864], [6.771, 9.816, 12.728], [3.107, 3.1, 7.508], [0.102, 6.146, 7.344], [7.594, 2.522, 5.95], [7.888, 10.376, 6.082], [5.633, 8.788, 13.249], [9.104, 5.886, 6.815], [1.35, 9.315, 8.544], [2.267, 0.005, 13.122], [9.706, 0.027, 10.352], [0.111, 5.131, 11.22], [2.081, 4.222, 8.044], [1.308, 1.248, 7.819], [0.946, 4.78, 7.036], [2.177, 1.953, 5.435], [10.149, 2.482, 11.106], [8.712, 1.345, 8.142], [8.421, 7.566, 11.781], [7.343, 9.203, 7.082], [6.665, 4.953, 6.542], [6.023, 0.715, 12.38], [1.139, 9.95, 5.955], [7.26, 1.034, 9.946], [3.027, 3.943, 12.372], [8.544, 0.18, 9.266], [5.803, 9.532, 7.474], [6.145, 2.661, 8.013], [0.892, 7.412, 6.694], [7.179, 6.339, 8.701], [6.603, 2.186, 14.92], [1.099, 3.674, 9.246], [0.276, 0.967, 11.132], [2.012, 0.276, 8.93], [4.918, 3.121, 5.697], [1.558, 3.533, 12.881], [10.025, 1.533, 5.853], [1.662, 0.969, 10.301], [0.385, 6.583, 10.487], [6.616, 3.918, 10.172], [3.613, 2.255, 6.208], [3.119, 4.391, 10.796], [4.448, 6.67, 10.763], [2.101, 9.625, 21.716], [9.107, 7.953, 22.846], [0.368, 5.517, 21.238], [0.375, 6.61, 19.284], [9.139, 2.63, 20.625], [10.403, 4.108, 13.896], [9.116, 4.527, 21.743], [3.77, 5.734, 16.755], [5.6, 7.539, 19.012], [7.357, 6.708, 22.974], [9.506, 2.313, 14.306], [7.174, 1.022, 20.402], [5.605, 1.561, 22.42], [1.692, 9.614, 18.916], [7.465, 6.207, 19.26], [3.642, 7.122, 15.191], [3.896, 3.576, 20.197], [3.668, 1.7, 16.762], [3.848, 0.226, 22.253], [7.349, 0.225, 22.265], [5.604, 7.962, 22.84], [2.971, 9.716, 16.519], [3.94, 1.009, 20.346], [1.932, 7.209, 17.076], [0.493, 0.825, 16.571], [3.859, 9.148, 23.556], [4.126, 8.846, 18.834], [9.107, 1.557, 22.436], [7.535, 0.253, 18.417], [0.287, 0.555, 18.479], [3.588, 0.298, 18.305], [3.867, 5.52, 21.236], [3.796, 6.306, 19.279], [2.106, 1.561, 22.418], [5.613, 6.357, 17.421], [2.096, 7.054, 21.039], [7.575, 5.209, 17.359], [4.436, 4.176, 15.814], [9.352, 4.412, 17.618], [2.508, 8.964, 13.642], [2.11, 2.62, 20.572], [5.618, 4.534, 21.733], [8.196, 0.46, 16.449], [0.346, 0.223, 22.263], [5.598, 7.054, 21.034], [3.857, 6.706, 22.977], [2.353, 1.071, 14.31], [0.353, 9.143, 23.565], [3.362, 5.33, 13.157], [5.428, 2.596, 16.434], [7.346, 9.146, 23.565], [2.034, 1.734, 18.656], [2.116, 4.531, 21.735], [0.358, 6.702, 22.983], [7.359, 3.581, 20.288], [7.372, 5.518, 21.236], [0.367, 3.656, 20.183], [9.447, 9.492, 18.302], [7.586, 5.715, 15.446], [5.606, 9.626, 21.704], [1.864, 1.989, 15.937], [7.176, 8.842, 19.154], [0.437, 5.346, 16.883], [9.031, 7.694, 19.074], [5.622, 2.623, 20.706], [2.103, 7.957, 22.845], [9.186, 6.965, 17.238], [5.652, 0.87, 18.01], [0.353, 1.141, 20.507], [9.11, 7.05, 21.038], [9.101, 9.621, 21.719], [2.208, 7.701, 19.041], [6.074, 5.931, 13.316], [0.827, 3.631, 15.684], [8.153, 1.308, 14.835], [6.508, 3.591, 17.696], [2.243, 4.727, 17.52], [8.547, 4.63, 13.236], [7.094, 8.519, 16.286], [0.043, 5.825, 14.971], [8.822, 8.546, 15.624], [2.255, 8.479, 15.565], [9.031, 1.624, 18.801], [4.356, 7.125, 13.0], [7.934, 10.185, 13.834]]}, "structure_after_r2SCAN": {"cell_angstrom": [10.5, 10.5, 29.0], "elements": "Si O Si O O O O Si Si Si O Si Si O O O O O Si O O O Si Si O O Si O O Si Si O Si O O O O O Si O O Si O O O O O Si Si O O O O Si Si O O O O O O Si Si O O O O Si O Si O O O Hf Hf O Hf Hf O Hf Hf O O O O O O O O O Hf Hf Hf O O O O O O O Hf Hf Hf Hf O O O O Hf O O O Hf O O Hf O O O O O Hf O O O O O Hf O O O O Hf O Hf Hf Hf Hf O O O O O Hf O O Ti O O O O O Pa Ti O Pa O", "tags": "1111100100001101100111010101011000010011100001010010110000011100101110112221112112112111112221111212111212121111121222121121221211121111121112211111111111111", "positions_angstrom": [[7.603, 5.165, 9.836], [0.387, 8.578, 15.463], [10.324, 3.818, 10.193], [3.5, 0.301, 12.098], [9.998, 7.664, 11.23], [4.228, 0.771, 6.382], [3.615, 0.023, 8.737], [3.271, 5.814, 10.043], [8.544, 1.323, 6.498], [1.654, 8.799, 7.002], [7.317, 7.693, 6.479], [6.32, 3.353, 6.534], [7.648, 5.725, 13.762], [4.271, 2.752, 12.622], [10.498, 6.438, 8.923], [7.591, 8.902, 11.475], [8.958, 4.297, 9.438], [3.289, 8.769, 6.833], [4.272, 9.977, 7.352], [7.824, 6.2, 11.062], [0.808, 0.251, 12.529], [8.376, 7.22, 13.344], [1.027, 1.058, 6.214], [6.318, 2.355, 9.605], [3.034, 5.487, 8.399], [4.953, 1.867, 10.332], [7.544, 6.204, 7.122], [1.995, 6.746, 10.581], [8.376, 9.32, 8.362], [4.693, 1.375, 11.859], [6.786, 9.715, 12.68], [3.107, 3.1, 7.508], [0.102, 6.146, 7.344], [7.594, 2.522, 5.95], [7.888, 10.376, 6.082], [5.641, 8.698, 13.207], [9.104, 5.886, 6.815], [1.35, 9.315, 8.544], [2.316, 0.07, 13.22], [9.708, 0.034, 10.367], [0.087, 5.092, 11.216], [2.081, 4.222, 8.044], [1.308, 1.248, 7.819], [0.946, 4.78, 7.036], [2.177, 1.953, 5.435], [10.154, 2.474, 11.104], [8.712, 1.345, 8.142], [8.453, 7.535, 11.725], [7.343, 9.203, 7.082], [6.665, 4.953, 6.542], [6.07, 0.628, 12.354], [1.139, 9.95, 5.955], [7.269, 1.027, 9.942], [3.126, 3.862, 12.274], [8.544, 0.18, 9.266], [5.803, 9.532, 7.474], [6.145, 2.661, 8.013], [0.892, 7.412, 6.694], [7.179, 6.339, 8.701], [6.789, 2.004, 14.861], [1.114, 3.672, 9.249], [0.299, 0.952, 11.164], [2.012, 0.276, 8.93], [4.918, 3.121, 5.697], [1.654, 3.402, 12.686], [10.025, 1.533, 5.853], [1.667, 0.959, 10.306], [0.402, 6.546, 10.484], [6.624, 3.898, 10.17], [3.613, 2.255, 6.208], [3.244, 4.323, 10.706], [4.476, 6.647, 10.732], [2.303, 9.34, 21.576], [9.309, 7.669, 22.706], [0.57, 5.232, 21.098], [0.574, 6.345, 19.186], [9.332, 2.33, 20.482], [10.435, 3.946, 13.623], [9.319, 4.242, 21.603], [3.924, 5.525, 16.643], [5.837, 7.35, 18.884], [7.56, 6.424, 22.834], [9.53, 2.109, 13.905], [7.379, 0.738, 20.27], [5.807, 1.276, 22.28], [1.874, 9.357, 18.805], [7.664, 5.944, 19.108], [3.734, 6.94, 15.096], [4.1, 3.3, 20.064], [3.898, 1.439, 16.659], [4.05, -0.059, 22.113], [7.551, -0.06, 22.125], [5.807, 7.677, 22.7], [3.13, 9.425, 16.484], [4.13, 0.734, 20.217], [2.084, 6.852, 16.992], [0.732, 0.845, 16.516], [4.062, 8.863, 23.416], [4.322, 8.595, 18.759], [9.31, 1.272, 22.296], [7.729, -0.108, 18.261], [0.474, 0.293, 18.328], [3.793, 0.066, 18.181], [4.07, 5.235, 21.096], [3.956, 5.997, 19.082], [2.309, 1.276, 22.278], [5.764, 6.175, 17.283], [2.298, 6.77, 20.899], [7.708, 5.017, 17.215], [4.675, 3.986, 15.739], [9.471, 4.211, 17.372], [2.544, 8.988, 13.695], [2.308, 2.342, 20.456], [5.82, 4.249, 21.593], [8.545, 0.213, 16.285], [0.549, -0.062, 22.123], [5.8, 6.769, 20.894], [4.059, 6.422, 22.837], [2.449, 1.148, 14.389], [0.555, 8.858, 23.425], [3.396, 5.261, 13.075], [5.62, 2.372, 16.367], [7.549, 8.862, 23.425], [2.247, 1.521, 18.53], [2.319, 4.246, 21.595], [0.56, 6.418, 22.843], [7.566, 3.305, 20.164], [7.575, 5.233, 21.096], [0.564, 3.378, 20.039], [9.652, 9.204, 18.151], [7.699, 5.808, 15.367], [5.808, 9.342, 21.564], [2.056, 2.153, 16.071], [7.433, 8.581, 19.296], [0.525, 5.149, 16.565], [9.236, 7.424, 18.97], [5.835, 2.331, 20.558], [2.306, 7.672, 22.705], [9.391, 6.748, 17.105], [5.88, 0.626, 17.914], [0.561, 0.864, 20.365], [9.312, 6.766, 20.898], [9.303, 9.336, 21.579], [2.398, 7.45, 18.93], [6.105, 5.905, 13.278], [0.651, 3.412, 15.418], [8.323, 1.129, 14.695], [6.664, 3.409, 17.626], [2.355, 4.237, 17.019], [8.527, 4.541, 13.182], [7.291, 8.545, 16.76], [0.18, 5.698, 14.695], [8.894, 8.399, 15.657], [2.321, 8.292, 15.5], [9.202, 1.311, 18.674], [4.383, 7.044, 12.938], [7.947, 9.975, 13.806]]}, "run_times": ["melt and quench of 2 cells with the learned potential PET-MAD, 64 runs (157 atoms): 2,881 to 5,072 s each on 4 vCPUs (AMD EPYC, Intel Xeon).", "r²SCAN relaxation, 128 runs (157 atoms): 194 to 1,286 s each on 16 vCPUs (AMD EPYC, Intel Xeon).", "HSE06 single point, 4 runs (157 atoms): 409 to 692 s each on 16 vCPUs (AMD EPYC)."]}